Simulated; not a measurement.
{"step": "RuO4* → RuO3* + O*", "covered_by": "Cl*, 6 in the cell, or 6.2 a nm²", "face": "CsCl-type RuSi(110)", "about": "Part of a network of reactions for the thermal atomic layer deposition of RuSi on itself. The slab was cut from the crystal at rev-vdW-DF2's lattice (a = 2.931 Å), and is 6.3 Å thick, with its lowest 50% of atoms held and Ru and Si outermost. In rev-vdW-DF2 it had the lowest surface energy of 8 endings of 5 low-index faces that aren't polar, each in its smallest cell, at chemical potentials midway between those of the film's equilibria with its two neighbouring solids. In rev-vdW-DF2's tests of this slab with Cl, CO and an adatom, a finer k-mesh than the energies' moved an energy of adsorption by up to 0.03 eV (1.5%), a wider cell (where the site was the same) by 0.02 eV (1.1%), and more held layers by 0.04 eV (2.2%), where the percentages are of those energies' mean size. The film is taken to be this form of the crystal, though it may grow in another, or be amorphous.", "method": "Plane-wave PAW DFT in our DFT code. rev-vdW-DF2 made the structures and vibrations, from starts that learned potentials proposed, and r²SCAN+rVV10, optB88-vdW and RPBE are single points on those structures. optB88-vdW is close kin to rev-vdW-DF2, so their agreement shows little. RPBE has no dispersion, so it binds large fragments too weakly, to the slab and to each other. A star marks what is adsorbed. Energies are electronic, with no zero-point energy unless they say so. PET-MAD ran with D3 dispersion. The slab is Ru32Si32, with its lowest 32 atoms held, in a cell of 0.97 nm² by 22.5 Å, with a dipole correction. Its k-mesh is 2×2 shifted for structures and 3×3 for energies, which are extrapolated from a Gaussian smearing of 0.2 eV. Each energy had a search for lower electronic states. rev-vdW-DF2's also tested for a magnet, and the other methods have spin only where it found one. In a bond or a structure the slab's atoms are marked (s) and the layer's (l), and z is from the slab's highest atom under the layer alone. Atoms count as bonded within 1.22 times the sum of their covalent radii plus 0.1 Å, and hollows of different stacking aren't told apart. Wavenumbers are with the slab held still, so by the reduced mass the stretch of a bond to one of its atoms is too low, by up to about half where that atom is much the lighter. The layer is held still too, so the stretch of a heavy atom's bond to one of its light atoms can be several times too low. The layer's copies are spectators, and whatever the equation names is added to them. Every structure has that same count, which stay whole on the slab but are arranged anew, and its energy is taken against the layer alone, as its own search arranged it, which needn't be the lowest way. What is added can squeeze the spectators into the rest of a small cell, which can cost more than on a wide face at this coverage. Only a metal atom that is added, bare or in a complex, may bond to spectators, and not if one of its ligands is their like. Any other bond to one counts as another species, and so as another step. Whether such a layer would form, or last at a process's temperature, isn't tested here. Each reactant and product is at its lowest found, in a cell of its own with the whole layer. But RuO4* was sought by landing the free molecule, so a lower form may lie behind a barrier. A path may pass through such a form, and the values still count from the given one.", "the_layer_alone_in_rev-vdW-DF2": {"copies_by_their_bonds": {"Cl to 1 Ru and 1 Si": 4, "Cl to 2 Ru and 1 Si": 2}}, "search": "The learned potential PET-MAD began 18 scans and 40 guesses with the bonds half made, tried tops in 96 further arrangements of the spectators, and refined the lowest. Another search began from a low pose of RuO4* that DFT had relaxed. DFT tried only the lowest few paths, and a lower one may exist. Moves between sites, of the spectators too, are taken to be faster than the step.", "known_errors": ["Against 15 barriers of small molecules on Ru, Rh, Ir and NiAl, derived from measurements (three are those of functionals that match molecular beams, one of them RPBE), the mean absolute error was 0.41 eV (46% of the mean size) in rev-vdW-DF2, 0.50 (55%) in r²SCAN+rVV10, 0.35 (39%) in optB88-vdW and 0.16 (18%) in RPBE. On average rev-vdW-DF2 put the 7 from the gas 0.56 eV (77%) too low, the 5 splittings on the surface 0.29 eV (31%) too low and the 3 recombinations 0.28 eV (22%) too high. In rev-vdW-DF2, 29 differences between them of over 0.2 eV (0.87 on average) were 58% off, and 86% had the right sign. So rev-vdW-DF2 missed our pass mark (0.2 eV and 25%, with differences under 50% off and 85% right in sign). RPBE met it. Trends between faces are barely tested. No measured case had a halogen, a precursor or a large ligand, or was on Mo or a silicide.", "In all 26 whole reactions that were checked against tabulated enthalpies (of metal halides, carbonyls and RuO₄), all four methods put the way from the gaseous precursor to the film too far uphill, by a mean 1.6 to 1.9 eV a molecule (47% to 57% of the mean size). Their spread doesn't show this error, and how it's shared among the steps is unknown.", "That check is of clean faces. Among spectators only two values were checked, water's binding among O on Ru and CO's barrier to burning among O on Rh (with 0.44 of a layer, against the measured 0.5), and the mean absolute error was 0.18 eV (20% of the mean size) in rev-vdW-DF2, 0.33 (37%) in r²SCAN+rVV10, 0.18 (21%) in optB88-vdW and 0.27 (30%) in RPBE. These are too few for a pass.", "A lower arrangement may exist. A fragment that is no step's reactant has seldom had such a start.", "Of 161 random states and tops on covered faces, a search twice as long from another seed found one lower by over 0.1 eV for 29 (18%), by 1.12 eV at most, and only a higher one for 25. It found one for 1 of the 2 that had none.", "In 14 random cases with no spin in the narrower cells, VASP's r²SCAN+rVV10 gave the saddles' heights over their two ends within 0.008 eV of this program's on average (1.0% of their mean size), and 0.04 eV at worst."], "outcome": "The top is a saddle that was converged on DFT's forces, with a negative curvature along its mode. DFT relaxations from its two sides gave the structures before and after it. Those could stop at 0.05 eV/Å, so either may be a shelf and no true minimum.", "top_above_the_reactants_eV": {"covered": {"rev-vdW-DF2": 0.19, "r²SCAN+rVV10": 0.25, "optB88-vdW": 0.05, "RPBE": 0.02, "range": "0.23 eV, 180% of their mean size (0.20 eV without RPBE)"}, "clean": {"rev-vdW-DF2": 0.89, "r²SCAN+rVV10": 0.9, "optB88-vdW": 1.06, "RPBE": 0.84}}, "top_above_the_free_molecule_eV": {"covered": {"rev-vdW-DF2": -3.72, "r²SCAN+rVV10": -4.5, "optB88-vdW": -4.37, "RPBE": -1.38, "range": "3.12 eV, 89% of their mean size (0.78 eV without RPBE)", "signs": "agree"}, "clean": {"rev-vdW-DF2": -3.86, "r²SCAN+rVV10": -4.54, "optB88-vdW": -4.19, "RPBE": -2.31}}, "rise_of_the_top_from_the_clean_face_eV": {"rev-vdW-DF2": 0.14, "r²SCAN+rVV10": 0.05, "optB88-vdW": -0.18, "RPBE": 0.93, "range": "1.11 eV, 342% of their mean size (0.32 eV without RPBE)", "signs": "differ"}, "entrance": "PET-MAD pressed the molecule through the layer onto the slab and lifted it off in several ways, and DFT relaxed only the highest point of the lowest one or two, with the height of its centre held and springs that keep its bonds from stretching far, which can raise it. A point whose layer then moved by over 0.8 Å is passed over, so the easiest way in may be lower. It lay 3.6 Å from the slab, and at 0.02 eV against the free molecule in rev-vdW-DF2. So no clear barrier over the gas was seen, but the potential may hide one further in. The layer moved by up to 0.6 Å in that relaxation, so a point further in may lie higher.", "rates": {"about": "By transition-state theory, at kT/h over the highest in free energy of the top and the two sides, with no tunnelling, diffusion or count of equivalent paths. Where two fragments meet, a constant is per site, and is to be multiplied by both coverages. The adsorbate's atoms vibrate harmonically on a rigid slab, with imaginary modes and those under 50 cm⁻¹ raised to that, which understates the entropy of what is loosely bound. They leave out the layer's own vibrations and the entropy of its arrangements. The products apart have no energy here, so no rise to them is counted.", "°C": [200, 300, 400], "forward": {"rev-vdW-DF2_zero_point_change_to_the_top_eV": -0.02, "rev-vdW-DF2_prefactor_over_the_top_at_300_°C_per_s": "6.8e+12", "log10_rate_constant_per_s": {"rev-vdW-DF2": [11.0, 11.4, 11.6], "r²SCAN+rVV10": [10.4, 10.8, 11.2], "optB88-vdW": [12.5, 12.6, 12.7], "RPBE": [12.8, 12.9, 12.9], "range": [2.4, 2.1, 1.7], "range_without_RPBE": [2.1, 1.8, 1.5]}}, "from_the_gas": {"about": "Of an ideal gas that is trapped at every collision, and then either leaves or takes this step, on 15 sites a nm². It assumes a free way to where the path begins, which may be a ready hole in the layer, so the real chance may be orders of magnitude lower.", "collisions_per_site_and_s_at_10_Pa": [6300.0, 5700.0, 5300.0], "log10_chance_per_collision_if_the_way_in_is_free": {"rev-vdW-DF2": [0.0, 0.0, 0.0], "r²SCAN+rVV10": [0.0, 0.0, 0.0], "optB88-vdW": [0.0, 0.0, 0.0], "RPBE": [0.0, 0.0, 0.0], "range": [0.0, 0.0, 0.0], "range_without_RPBE": [0.0, 0.0, 0.0]}}}, "in_rev-vdW-DF2": {"apart": {"RuO4*": "Ru to 2 Ru and 2 Si; O to 1 Ru and 1 Si (×4)"}, "along_the_path": {"before": {"eV_against_the_top_on_the_structures_mesh": -0.14, "parting_Ru1–O2_Å": 2.13, "bonded": "Ru to 2 Ru and 2 Si; O to 1 Ru and 1 Si (×4)"}, "top": {"eV_against_the_top_on_the_structures_mesh": 0.0, "parting_Ru1–O2_Å": 2.37, "bonded": "Ru to 2 Ru and 2 Si; O to 1 Ru and 2 Si; O to 1 Ru and 1 Si (×3)"}, "after": {"eV_against_the_top_on_the_structures_mesh": -0.12, "parting_Ru1–O2_Å": 2.9, "bonded": "Ru to 2 Ru and 2 Si; O to 1 Ru and 2 Si; O to 1 Ru and 1 Si (×3)"}}, "at_the_top": {"bonds_to_the_slab_Å": {"Ru1–Si(s)": [2.25, 2.85], "Ru1–Ru(s)": [2.62, 2.68], "O2–Si(s)": [1.75, 2.16], "O2–Ru(s)": [2.13], "O3–Si(s)": [1.75], "O3–Ru(s)": [2.29], "O4–Si(s)": [1.69], "O4–Ru(s)": [2.25], "O5–Si(s)": [1.75], "O5–Ru(s)": [2.14]}, "own_bonds_Å": {"Ru1–O2": 2.37, "Ru1–O3": 2.09, "Ru1–O4": 2.17, "Ru1–O5": 1.96}, "bader_charge_e": -4.44, "bader_charges_e": {"Ru1": 0.54, "O2": -1.32, "O3": -1.22, "O4": -1.28, "O5": -1.15}, "work_function_eV": {"the_layer_alone": 5.64, "with_it": 5.64}, "wavenumbers_cm-1": "120 186 197 233 261 326 367 374 398 460 501 520 574 600 629", "to_the_nearest_spectators_Å": ["O3–Cl(l) 2.75", "O5–Cl(l) 2.77", "O2–Cl(l) 2.89"], "structure_Å": "Ru1 0.00 0.00 1.53; O2 -2.34 0.39 1.48; O3 2.04 0.46 1.36; O4 0.17 -2.16 1.37; O5 0.17 1.92 1.88; Si(s) 1.81 2.19 1.31; Si(s) 0.87 -0.50 -0.49; Ru(s) -0.33 2.03 -0.19; Ru(s) -1.73 -0.50 -0.37; Si(s) -4.17 -0.41 0.65; Si(s) -2.67 1.87 0.62; Ru(s) 3.30 -0.50 -0.29; Si(s) -1.07 -2.91 0.52; Ru(s) 1.64 -2.86 -0.18; Cl(l) 3.99 2.28 1.99; Cl(l) 1.60 4.26 2.30; Cl(l) -4.75 -0.68 2.67"}}, "doubts": ["Some of these results are doubtful; see the notes after them."], "notes_on_the_results": {"doubts": ["RuO4*, with the layer, moves an atom of the slab by about 1.67 Å, so it doesn't simply lie on the face as that was cut.", "On a rigid slab the saddle has no imaginary mode, so its lowest one is left out of the rates.", "The top, with the layer, moves an atom of the slab by about 1.7 Å, so it doesn't simply lie on the face as that was cut.", "The clean face's top moves an atom of the slab by 1.45 Å, so it doesn't simply lie on the face as that was cut."]}, "run_times": ["a search for a fragment's layers with the learned potential PET-MAD (80 atoms): 1,948 s on 16 vCPUs (AMD EPYC).", "anneals by molecular dynamics, and relaxations with a learned potential, and not DFT (70 atoms): 118 s on one shared H100.", "relaxations with a learned potential, and not DFT (70 atoms): 1 s on one shared H100.", "rev-vdW-DF2 relaxation of a slab in our DFT code, 5 runs (70 atoms): 57 to 94 s each on 16 vCPUs (AMD EPYC).", "rev-vdW-DF2 single point on a slab in our DFT code, with a search for lower electronic states, 3 runs (70 to 75 atoms): 21 to 266 s each on 16 vCPUs (AMD EPYC, Intel Xeon).", "a search for a fragment's poses with the learned potential PET-MAD (69 atoms): 802 s on 16 vCPUs (AMD EPYC).", "a search for a step's saddles with the learned potential PET-MAD, 3 runs (69 to 75 atoms): 901 to 1,462 s each on 16 vCPUs (AMD EPYC, Intel Xeon).", "a search for a fragment's poses among spectators with the learned potential PET-MAD (75 atoms): 500 s on 16 vCPUs (AMD EPYC).", "rev-vdW-DF2 search for a saddle and its ends in our DFT code, with the learned potential PET-MAD choosing the steps, 2 runs (75 atoms): 606 to 3,740 s each on 16 vCPUs (AMD EPYC, Intel Xeon).", "r²SCAN+rVV10 single point on a slab in our DFT code, with a search for lower electronic states, 2 runs (70 to 75 atoms): 82 to 102 s each on 16 vCPUs (AMD EPYC).", "optB88-vdW single point on a slab in our DFT code, with a search for lower electronic states, 2 runs (70 to 75 atoms): 43 to 76 s each on 16 vCPUs (AMD EPYC, Intel Xeon).", "RPBE single point on a slab in our DFT code, with a search for lower electronic states, 2 runs (70 to 75 atoms): 27 to 31 s each on 16 vCPUs (AMD EPYC).", "rev-vdW-DF2 force constants of an adsorbate by finite differences in our DFT code (75 atoms): 556 s on 16 vCPUs (Intel Xeon)."]}